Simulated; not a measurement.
{"material": "amorphous Ge₁₇Sb₅Te₆₁.₆Se₁₆.₄", "family": "chalcogenide glasses", "design": {"Ge": 17, "As": 0, "Sb": 5, "Si": 0, "Ga": 0, "chalcogens": {"Te": 79, "Se": 21}}, "nominal_atomic_percent": {"Ge": 17, "Sb": 5, "Te": 61.62, "Se": 16.38}, "method": "A learned potential (a NEP fitted to r²SCAN-D3) cooled 16 melts of about 400 atoms from 1400 K at 0.5 K/ps in LAMMPS. The melts were cooled under 0.1 GPa, which was then released. The densities and neighbours are the potential's, at 300 K, over the 16 that stayed amorphous. The mean coordination counts an atom's neighbours, which lie within 1.18 times the sum of the covalent radii. The neighbours are counted in the same way. The rest are means over small cells, which the potential quenched faster. r²SCAN-D3 in the DFT code relaxed the atoms without spin, in a cell whose volume the potential had set, and HSE06 was run on the result. A gap lies between a cell's highest filled and lowest empty levels at Γ. The gap without tail states leaves about four orbitals per hundred atoms out of each band. The formation energy is from the elements' crystals, with no correction. The quench is many orders of magnitude faster than any real melt's, and the glass has no hydrogen or pores, so a deposited film may be denser or lighter. This composition may crystallise or unmix when it is really melted. In tests r²SCAN-D3 lowered the potential's resting cells by 20 to 75 meV/atom, so the potential's structures are approximate.", "check_against_measurements": {"summary": "This method's density was compared with 44 bulk chalcogenide glasses. It was 5% low on average and 12% low at worst, and a change between any two was off by 4.4% (root mean square). Between like glasses of one series it did no better than keeping the volume of an atom constant. The error follows the composition, for a reason that is unchecked. Ge–As–Se glasses with at most 25% Ge and at least 60% Se were 6 to 10% too light and GeS₂ 12%, while selenides with 33 to 40% Ge were within 2%, glasses with Ga within about 3%, and tellurides 0 to 5% too light. The number density is the same quantity over the known mean mass, so it has the same errors. No deposited film was compared, and nor was any gap, formation energy or coordination number.", "properties": {"density": {"bar": "met", "least_change_taken_as_resolved": "13%"}, "number density": {"bar": "met", "least_change_taken_as_resolved": "13%"}}}, "density_g_per_cm3": {"mean": 5.243, "standard_error": 0.007}, "atoms_per_nm3": {"mean": 28.702, "standard_error": 0.035}, "mean_coordination": {"mean": 2.557, "standard_error": 0.006}, "formation_energy_ev_per_atom": {"mean": 0.013, "standard_error": 0.004}, "r2scan_gap_ev": {"mean": 0.467, "standard_error": 0.077}, "r2scan_gap_without_tail_states_ev": {"mean": 1.04, "standard_error": 0.04}, "hse06_gap_ev": {"mean": 0.703, "standard_error": 0.119}, "hse06_gap_without_tail_states_ev": {"mean": 1.4, "standard_error": 0.049}, "each_glass_density_g_per_cm3": [5.224, 5.248, 5.238, 5.213, 5.189, 5.224, 5.291, 5.266, 5.257, 5.253, 5.216, 5.241, 5.266, 5.232, 5.276, 5.249], "neighbours": {"Ge": {"Ge": {"number": 0.088, "distance_angstrom": 2.515}, "Sb": {"number": 0.002, "distance_angstrom": 2.709}, "Se": {"number": 1.548, "distance_angstrom": 2.402}, "Te": {"number": 2.325, "distance_angstrom": 2.651}}, "Sb": {"Ge": {"number": 0.006, "distance_angstrom": 2.709}, "Se": {"number": 0.859, "distance_angstrom": 2.66}, "Te": {"number": 2.475, "distance_angstrom": 2.925}}, "Se": {"Ge": {"number": 1.607, "distance_angstrom": 2.402}, "Sb": {"number": 0.262, "distance_angstrom": 2.66}, "Se": {"number": 0.002, "distance_angstrom": 2.377}, "Te": {"number": 0.148, "distance_angstrom": 2.625}}, "Te": {"Ge": {"number": 0.641, "distance_angstrom": 2.651}, "Sb": {"number": 0.201, "distance_angstrom": 2.925}, "Se": {"number": 0.039, "distance_angstrom": 2.625}, "Te": {"number": 1.367, "distance_angstrom": 2.875}}}, "small_cells": {"asked": 6, "relaxed": 6, "with_hse06": 6, "whose_relaxation_ended_early": 0, "with_crystalline_order": 0}, "run_times": ["a learned potential's quench at 0.5 K/ps in LAMMPS, 4 melts to a run, 4 runs (399 to 401 atoms): 5,211 to 5,506 s each on 4 vCPUs (AMD EPYC, Intel Xeon).", "a learned potential's quench of 6 small cells in LAMMPS (81 atoms): 187 s on 4 vCPUs (Intel Xeon).", "r²SCAN-D3 relaxation, 6 runs (78 to 81 atoms): 214 to 594 s each on 16 vCPUs (AMD EPYC, Intel Xeon).", "r²SCAN-D3 single point, 6 runs (78 to 81 atoms): 15 to 26 s each on 16 vCPUs (AMD EPYC, Intel Xeon).", "HSE06 single point, 6 runs (78 to 81 atoms): 36 to 61 s each on 16 vCPUs (AMD EPYC)."]}